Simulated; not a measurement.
{"formula": "KSrHgSb", "space_group": "F-43m", "property": "effective masses", "method": {"name": "r²SCAN+rVV10 without spin–orbit coupling or phonons, as the bare bands' conductivity masses, averaged over each edge's carriers at 300 K", "program": "The DFT code and BoltzTraP2 26.3.1", "known_error": "In our tests against HSE06 with spin–orbit coupling, r²SCAN's mean masses were 8% off for the electrons of 12 semiconductors and 13% off for the holes of nine, which were mostly too light."}, "notes": ["The distance to the next band is the least at one k-point, among the states within 0.1 eV of the edge.", "Spin–orbit coupling on its heavy atoms can change the masses markedly.", "Coordinates of k are in the reciprocal axes of the conventional cell.", "The remaining notes are on the crystal's structure and ground state.", "The gap in r²SCAN+rVV10 is typically 20 to 30% too narrow, by our tests.", "With spin–orbit coupling a gap in r²SCAN+rVV10 is usually too narrow, so it needn't be nearer the real one than the gap without."], "caution": "Some of these results are doubtful; see the notes after them.", "values": {"electron_mass_mₑ": 0.23, "electron_density_of_states_mass_mₑ": 1.9, "effective_density_of_conduction_states_at_300_K_per_cm3": 6.4e+19, "conduction_bottom_at": "near k = (0.41, 0, 0)", "distance_to_the_next_conduction_band_eV": 0.12, "hole_mass_mₑ": 0.35, "hole_density_of_states_mass_mₑ": 1.9, "effective_density_of_valence_states_at_300_K_per_cm3": 6.7e+19, "valence_top_at": "near k = (0.43, 0.43, 0.43)", "distance_to_the_next_valence_band_eV": 0.53}, "structure": {"cell": {"a": 8.031}, "sites": [["K", "4a", 0, 0, 0], ["Sr", "4b", 0.5, 0.5, 0.5], ["Hg", "4c", 0.25, 0.25, 0.25], ["Sb", "4d", 0.75, 0.75, 0.75]], "relaxed_in": "r²SCAN+rVV10", "starting_structure": "a calculated one from the Alexandria database"}, "ground_state": {"method": "r²SCAN+rVV10", "program": "dft", "energy_above_hull_meV_per_atom": 11, "magnetic_order": "none"}, "notes_on_the_results": {"notes": ["HSE06 puts the conduction bottom at L, so the electrons' masses may differ from these.", "HSE06 puts the valence top at L, so the holes' masses may differ from these."]}, "run_times": {"this_property": ["r²SCAN+rVV10 single point with band energies, 5 runs (4 atoms, 4×4×4 k-mesh): from 4 s (bands at 2 k-points) to 18 s (bands at 235 k-points) on 4 vCPUs (Intel Xeon), summing to 57 s.", "r²SCAN+rVV10 single point with band energies, 2 runs (4 atoms, 4×4×4 k-mesh, bands at 320 k-points): 4 to 19 s each on 16 vCPUs.", "BoltzTraP2, band interpolation and Boltzmann transport (4 atoms, 4 bands, 595 irreducible k-points): 19 s on 4 vCPUs (AMD EPYC).", "Together these used 11 vCPU-minutes."]}}